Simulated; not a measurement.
{"formula": "Ba4PbBr10", "space_group": "Immm", "property": "effective masses", "method": {"name": "r²SCAN+rVV10 without spin–orbit coupling or phonons, as the bare bands' conductivity masses, averaged over each edge's carriers at 300 K", "program": "The DFT code and BoltzTraP2 26.3.1", "known_error": "Without spin–orbit coupling, masses in compounds of Tl, Pb, Bi, Po or At can be far off, and in our tests on two lead chalcogenides were about four times the measured ones or more."}, "notes": ["A carrier's mass is the harmonic mean over directions.", "The distance to the next band is the least at one k-point, among the states within 0.1 eV of the edge.", "Spin–orbit coupling on its heavy atoms can change the masses markedly.", "Values are capped at 50 mₑ. A heavier mass is only rough, and the interpolation's noise can make it far too light.", "Coordinates of k are in the reciprocal axes of the conventional cell.", "The remaining notes are on the crystal's structure and ground state.", "Without spin–orbit coupling, the gap in r²SCAN+rVV10 of a halide of Tl or Pb is typically about 10% too narrow.", "With spin–orbit coupling a gap in r²SCAN+rVV10 is usually too narrow, so it needn't be nearer the real one than the gap without."], "caution": "Some of these results are doubtful; see the notes after them.", "values": {"electron_mass_mₑ": 1.3, "electron_masses_by_direction_mₑ": {"along a": 0.7, "along b": 1.2, "along c": "over 50"}, "electron_density_of_states_mass_mₑ": 2.1, "effective_density_of_conduction_states_at_300_K_per_cm3": 7.4e+19, "conduction_bottom_at": "zone-boundary point k = (0, 0.5, 0.5)", "distance_to_the_next_conduction_band_eV": 0.48, "hole_mass_mₑ": 1.3, "hole_masses_by_direction_mₑ": {"along b": 1.2, "along c": 1.3, "along a": 1.4}, "hole_density_of_states_mass_mₑ": 3.9, "effective_density_of_valence_states_at_300_K_per_cm3": 1.9e+20, "valence_top_at": "zone-boundary point k = (0.5, 0, 0.5)", "distance_to_the_next_valence_band_eV": 0.0}, "structure": {"cell": {"a": 5.379, "b": 7.602, "c": 26.76}, "sites": [["Ba", "4i", 0, 0, 0.1985], ["Ba", "4i", 0, 0, 0.4024], ["Pb", "2a", 0, 0, 0], ["Br", "4h", 0, 0.2639, 0.5], ["Br", "8l", 0, 0.2457, 0.096], ["Br", "8l", 0, 0.2483, 0.3008]], "relaxed_in": "r²SCAN+rVV10", "starting_structure": "a calculated one, made by putting other elements into a structure from the Materials Project or the Crystallography Open Database and relaxing it with the learned potential PET-OMat"}, "ground_state": {"method": "r²SCAN+rVV10", "program": "dft", "energy_above_hull_meV_per_atom": 32, "magnetic_order": "none"}, "notes_on_the_results": {"notes": ["Electrons, whose edge lies at the zone-boundary point k = (0, 0.5, 0.5): 0.70 mₑ along a, 1.23 along b and 340 along c, with a harmonic mean of 1.34. Their density-of-states mass, with all bands and valleys, is 2.06 mₑ. At the edge's own wavevector, the next band lies 0.76 eV higher. Among the states within 0.1 eV of the edge, that vertical distance falls to about 0.48 eV.", "With spin–orbit coupling the conduction bottom is at Γ, so the electrons' masses may differ from these."]}, "run_times": {"this_property": ["r²SCAN+rVV10 single point with band energies, 6 runs (15 atoms, 15 k-points): from 9 s (bands at 24 k-points) to 51 s (bands at 320 k-points) on 16 vCPUs (Intel Xeon), summing to 2.9 min.", "BoltzTraP2, band interpolation and Boltzmann transport (15 atoms, 14 bands, 628 irreducible k-points): 14 s on 4 vCPUs (AMD EPYC).", "Together these used 47 vCPU-minutes."]}}